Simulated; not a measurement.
{"formula": "KCdB3O6", "space_group": "C2/c", "property": "large polarons", "method": {"name": "r²SCAN, by Fröhlich's model and Feynman's solution of it, from the band masses, the Born charges and the vibrations at Γ", "program": "dft", "known_error": "In our tests on six simple semiconductors and halides, the electrons' coupling lay within 20% of the value that follows from measurements in five (listed by Devreese, arXiv:cond-mat/0004497) and was half of it in CuCl (whose measured phonon we took from memory), and holes, edges of d or f bands and compounds of Pb, Bi or Po weren't tested."}, "notes": ["Masses are in electron masses, at the polar phonons' energy from each band edge, and α is the Fröhlich coupling. The model leaves out short-range forces, which can trap a carrier whatever its α.", "Here k is in the reciprocal vectors of the cell that is given.", "The remaining notes are on the crystal's structure and ground state.", "The gap in r²SCAN is typically 20 to 30% too narrow, by our tests."], "caution": "Some of these results are doubtful; see the notes after them.", "values": {"electron_frohlich_coupling": null, "electron_polaron_binding_meV": null, "electron_polaron_mass_m_e": null, "hole_frohlich_coupling": null, "hole_polaron_binding_meV": null, "hole_polaron_mass_m_e": null, "mean_longitudinal_polar_phonon_meV": null}, "structure": {"cell": {"a": 7.203, "b": 13.276, "c": 12.466, "beta": 106.78}, "sites": [["K", "8f", 0.0767, 0.2427, 0.1314], ["Cd", "8f", 0.0523, 0.426, 0.6226], ["B", "8f", 0.1233, 0.1928, 0.6262], ["B", "8f", 0.1562, 0.0789, 0.9118], ["B", "8f", 0.1717, 0.0113, 0.6561], ["O", "8f", 0.0294, 0.0018, 0.3799], ["O", "8f", 0.0774, 0.1752, 0.9119], ["O", "8f", 0.1521, 0.4333, 0.0615], ["O", "8f", 0.1999, 0.2833, 0.6277], ["O", "8f", 0.2105, 0.432, 0.8166], ["O", "8f", 0.2431, 0.1094, 0.6631]], "relaxed_in": "r²SCAN", "starting_structure": "a measured one from the Crystallography Open Database"}, "ground_state": {"method": "r²SCAN", "program": "dft", "energy_above_hull_meV_per_atom": 15, "magnetic_order": "none"}, "notes_on_the_results": {"notes": ["A polar vibration is so soft that the coupling depends on small errors in the forces. The lowest polar one lies at 14 cm⁻¹, and its kinetic energy is 44% O, 26% Cd, 18% K and 12% B. Adding (2.5 meV)² to the square of each vibration's energy changes the coupling by more than our limit of 8%.", "ε∞ is 2.57 and ε₀ is too large to be sure of, and 1/ε∞ − 1/ε₀, as a mean over directions, is 0.243. The longitudinal polar modes that screen most lie between 2 and 185 meV. One mean stands for them only roughly. Of all this, only ε∞ counts as a value.", "Electrons, at Γ: the conductivity mass is 0.59, and α uses ⟨√m⟩² = 0.60. Summed over the polar modes, α is 4.57, and with a mean phonon of 34 meV the length √(ħ/2mω) is 13.7 Å. The polaron is bound by 166 meV, and its mass is 2.1. None of these numbers for the electrons counts as a value, since they rest on that soft vibration.", "Holes, at a point near k = (0.31, 0, 0.28): the conductivity mass is 2.4, and α uses ⟨√m⟩² = 3.0. Summed over the polar modes, α is 10.12, and with a mean phonon of 34 meV the length √(ħ/2mω) is 6.2 Å. The polaron is bound by 466 meV, and its mass is 1000. With the band's anisotropy, the coupling is taken to add to the polaron's mass as α = 13.07 would in a round band. By direction and band, the masses run from about 1.2 to 5.9 or more, so one mass stands for them only roughly. The polaron's binding and mass are unsure, since so strongly coupled a carrier may well trap itself and hop, which a large polaron's model doesn't describe. None of these numbers for the holes counts as a value, since they rest on that soft vibration.", "The lowest vibration at Γ, at 14 cm⁻¹, is too near zero to tell whether the crystal would distort."]}, "run_times": {"this_property": ["r²SCAN DFPT Γ-point phonons, permittivity and Born charges with their ground state (44 atoms, 24 k-points, further k-points of its own for the field's response): 9 s on one H100 GPU.", "r²SCAN single point with band energies, 3 runs (44 atoms, 24 k-points): from 15 s (bands at 1 k-point) to 2.0 min (bands at 197 k-points) on 16 vCPUs (Intel Xeon), summing to 3.1 min.", "Together these used 50 vCPU-minutes and 9 s of an H100."]}}